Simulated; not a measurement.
{"formula": "CsRbH2", "space_group": "P4/mmm", "property": "band gap", "method": {"name": "HSE06, without phonons or spin–orbit coupling, but for the values that name the coupling", "program": "dft", "known_error": "In our tests on 150 semiconductors to which it gave 1 to 4 eV, HSE06 missed the measured gap by 0.3 eV on average, and was up to about 1 eV too narrow in ionic ones."}, "values": {"band_gap_eV": 3.05, "gap_type": "direct", "valence_top_at": "R", "conduction_bottom_at": "R", "least_direct_gap_eV": 3.05, "band_gap_with_spin_orbit_eV": 3.05}, "structure": {"cell": {"a": 4.344, "c": 6.153}, "sites": [["Cs", "1a", 0, 0, 0], ["Rb", "1d", 0.5, 0.5, 0.5], ["H", "1b", 0, 0, 0.5], ["H", "1c", 0.5, 0.5, 0]], "relaxed_in": "r²SCAN+rVV10", "starting_structure": "a calculated one from the Open Quantum Materials Database"}, "ground_state": {"method": "r²SCAN+rVV10", "program": "dft", "energy_above_hull_meV_per_atom": 17, "band_gap_eV": 2.37, "magnetic_order": "none"}, "notes_on_the_results": {"notes": ["Spin–orbit coupling doesn't change the gap in r²SCAN on this structure, and so is taken not to change HSE06's."]}, "run_times": {"this_property": ["HSE06 single point with band energies (4 atoms, 72 k-points, bands at 2 k-points): 6 s on 16 vCPUs (Intel Xeon).", "r²SCAN single point, 2 runs (4 atoms): 6 s (72 k-points) and 9 s (360 k-points) on 4 vCPUs (Intel Xeon).", "r²SCAN single point with band energies, 3 runs (4 atoms, 72 k-points): from 7 s (bands at 12 k-points) to 9 s (bands at 79 k-points) on 4 vCPUs (Intel Xeon), summing to 23 s.", "r²SCAN+SOC single point with band energies (4 atoms, 72 k-points, with a search for the band edges over many further k-points): 9 s on 16 vCPUs (AMD EPYC).", "Together these used 6.5 vCPU-minutes.", "Of these, the runs added for a study of the band edges with spin–orbit coupling (methods run: r²SCAN, r²SCAN+SOC) used 4.9 vCPU-minutes.", "A calculation may also rest on runs that weren't added for it."]}}